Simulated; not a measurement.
{"formula": "Ti8MnCu3", "space_group": "P4/mmm", "property": "phonon-limited electrical resistivity", "method": {"name": "An attempt at harmonic phonons and their coupling to each spin's electrons by linear response in PBEsol, without spin–orbit coupling", "program": "dft", "known_error": "It leaves out magnons and disorder of the spins, and in our tests it gave 0.24 to 0.79 times the measured resistivities of seven magnets that are ordered at 300 K, and Fe's current a polarisation of 21%, against 77% measured in a film (arXiv:2412.20531)."}, "notes": ["It's in PBEsol since we don't run r²SCAN's linear response on magnets.", "The remaining notes are on the crystal's structure and ground state.", "r²SCAN can give a metal moments that are too large, or that the real one lacks, and can choose the wrong order."], "caution": "The crystal's structure or ground state is in some doubt; see the notes after the results.", "values": {"resistivity_300K_microohm_cm": null}, "structure": {"cell": {"a": 2.909, "c": 21.93}, "sites": [["Ti", "2g", 0, 0, 0.1761], ["Ti", "2g", 0, 0, 0.3341], ["Ti", "2h", 0.5, 0.5, 0.0858], ["Ti", "2h", 0.5, 0.5, 0.4209], ["Mn", "1a", 0, 0, 0], ["Cu", "1b", 0, 0, 0.5], ["Cu", "2h", 0.5, 0.5, 0.2552]], "relaxed_in": "r²SCAN", "starting_structure": "a calculated one, made by putting other elements into a structure from the Materials Project or the Crystallography Open Database and relaxing it with the learned potential PET-OMat"}, "ground_state": {"method": "r²SCAN", "program": "dft", "energy_above_hull_meV_per_atom": 20, "magnetic_order": "ferrimagnetic", "kind_of_order_is_decided_in_this_method": false}, "notes_on_the_results": {"notes": ["No value is given. PBEsol loses its moments, so the response would be of another state than the ground state's. Either state may be the real one.", "The remaining notes are on the crystal's structure and ground state.", "The magnetic order is undecided, since the lowest states are too close to rank with confidence."]}, "run_times": {"this_property": ["PBEsol single point, 3 runs (12 atoms): from 20 s (64 k-points, spin-polarised) to 88 s (576 k-points, spin-polarised) on 4 vCPUs (Intel Xeon), summing to 2.2 min.", "PBEsol relaxation (12 atoms, 196 k-points, spin-polarised, 9 steps): 24 s on 16 vCPUs (Intel Xeon).", "PBEsol relaxation (12 atoms, 242 k-points, 4 steps): 25 s on 4 vCPUs (Intel Xeon).", "Together these used 17 vCPU-minutes."]}}